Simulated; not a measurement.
{"formula": "CaHfAs2", "space_group": "R-3m", "property": "band gap", "method": {"name": "HSE06, without phonons or spin–orbit coupling", "program": "dft", "known_error": "In our tests HSE06 closed several narrow gaps, of up to 0.3 eV, and an optical one of 0.75 eV. A zero can also be false where the real crystal has a lower symmetry."}, "values": {"band_gap_eV": 0.0}, "structure": {"cell": {"a": 3.941, "c": 20.302}, "sites": [["Ca", "3a", 0, 0, 0], ["Hf", "3b", 0, 0, 0.5], ["As", "6c", 0, 0, 0.2413]], "relaxed_in": "r²SCAN", "starting_structure": "a calculated one from the Alexandria database"}, "ground_state": {"method": "r²SCAN", "program": "dft", "energy_above_hull_meV_per_atom": 0, "band_gap_eV": 0.0, "band_gap_with_spin_orbit_eV": 0.0, "magnetic_order": "none"}, "run_times": {"this_property": ["HSE06 single point with band energies (4 atoms, 196 k-points, bands at 2 k-points): 27 s on 16 vCPUs (AMD EPYC)."]}}